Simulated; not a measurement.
{"formula": "SrMn5Cl12", "space_group": "C2/m", "property": "band gap", "method": {"name": "HSE06, without phonons or spin–orbit coupling", "program": "dft", "known_error": "We have no test on such salts of divalent manganese, and in our tests on ten ionic halides without moments, to which it gave 4 to 6 eV, HSE06 was 1.1 to 2.6 eV narrower than the measured band gap."}, "notes": ["Whether the gap is direct is left open, since the calculated cell is nearly 3 copies of a smaller one, whose bands it folds together.", "Excitations within a partly filled d shell can absorb light far below this gap.", "The remaining notes are on the crystal's structure and ground state.", "r²SCAN+U+rVV10 can choose the wrong magnetic order, or give one to a crystal that really has none."], "caution": "The crystal's structure or ground state is in some doubt; see the notes after the results.", "values": {"band_gap_eV": 4.73, "gap_type": null, "least_direct_gap_eV": null, "sizes_of_the_largest_moments_within_atomic_spheres_μB": {"Mn": 4.53}}, "structure": {"cell": {"a": 6.573, "b": 11.384, "c": 11.789, "beta": 100.71}, "sites": [["Sr", "2a", 0, 0, 0], ["Mn", "2d", 0, 0.5, 0.5], ["Mn", "4g", 0, 0.3333, 0], ["Mn", "4h", 0, 0.1666, 0.5], ["Cl", "4i", 0.1263, 0, 0.3821], ["Cl", "4i", 0.3285, 0, 0.8739], ["Cl", "8j", 0.1289, 0.3339, 0.3849], ["Cl", "8j", 0.2274, 0.1853, 0.1262]], "relaxed_in": "r²SCAN+U+rVV10 (U = 1.7 eV on Mn)", "starting_structure": "a calculated one from the Alexandria database"}, "ground_state": {"method": "r²SCAN+U+rVV10", "program": "dft", "energy_above_hull_meV_per_atom": 36, "band_gap_eV": 3.96, "magnetic_order": "ferrimagnetic", "kind_of_order_is_decided_in_this_method": false}, "notes_on_the_results": {"notes": ["The remaining notes are on the crystal's structure and ground state.", "The magnetic order is undecided, since the lowest states are too close to rank with confidence."]}, "run_times": {"this_property": ["HSE06 single point with band energies (18 atoms, 12 k-points, bands at 8 k-points, spin-polarised): 82 s on 16 vCPUs (AMD EPYC)."]}}